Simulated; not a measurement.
{"formula": "MoS2", "space_group": "P6_3/mmc", "property": "point defect", "of": {"defect": "Al on Mo's site"}, "method": {"name": "r²SCAN+rVV10 supercell at one k-point, searched from several starting structures in PBEsol, corrected for its size, and set against HSE06's band edges, with the energies of the states that are stable or nearly so from a larger supercell of 114 atoms", "program": "VASP 6.6.1, with our DFT code for the band edges and the permittivity, and pydefect 0.10.1 for the correction", "known_error": "This sort of defect wasn't checked systematically, but donors' levels deeper than 0.1 eV were 0.4 eV from measured ones on average, and anion vacancies' 0.6 eV; formation energies were 0.5 eV off for Schottky and Frenkel pairs, nearly all in halides, and a like calculation of neutral oxygen vacancies was 0.8 eV off; those tests had no larger supercell."}, "notes": ["Charges from +1 to −1 were calculated, in a supercell of 54 atoms whose images lie 9.5 Å apart. There, at one mean-value k-point, away from Γ, VASP relaxed 13 defect structures with PBEsol, and then, with r²SCAN+rVV10, the best at each charge that the defect held. A relaxation stops, often at its first step in the second functional, once it is predicted to gain under 4 meV more in the first or 8 meV in the second, and that gain is counted. One that runs out of steps may have up to 50 meV left. The size correction (after Kumagai and Oba) uses a static permittivity of 5.8 to 14.8 by axis."], "caution": "Some of these results are doubtful; see the notes after them.", "structure": {"cell": {"a": 3.173, "c": 12.435}, "sites": [["Mo", "2c", "1/3", "2/3", 0.25], ["S", "4f", "1/3", "2/3", 0.6249]], "relaxed_in": "r²SCAN+rVV10", "starting_structure": "a measured one from the Crystallography Open Database"}, "values": {"host_band_gap_eV": 1.47, "stable_charges": [0, -1], "further_charges_may_be_stable": true, "transition_levels": [{"charges": "0/-1", "above_valence_band_eV": 0.43, "below_conduction_band_eV": 1.05}], "formation_energy_with_fermi_level_at_valence_band_top_eV": {"+1": 3.67, "0": 3.32, "-1": 3.74}, "formation_energy_with_fermi_level_in_mid_gap_eV": null, "growth_for_these_energies": {"favours_the_defect": "most", "chemical_potentials_from_elements_at_0_K_eV": {"Al": -3.15, "Mo": -2.97}, "in_equilibrium_with": ["elemental S", "solid Al₂S₃ from the Materials Project"]}, "capture_of_a_carrier": {"charge_before": 0, "captures": "electron", "zero_phonon_line_eV": 1.05, "relaxation_energy_eV": 0.04, "mean_phonon_energy_meV": null, "huang_rhys_factor": null, "classical_barrier_to_nonradiative_capture_eV": null, "emission_peak_if_radiative_eV": 1.01, "emission_width_at_300_K_eV": 0.1}}, "ground_state": {"method": "r²SCAN+rVV10", "program": "our DFT code", "energy_above_hull_meV_per_atom": 0, "magnetic_order": "none"}, "notes_on_the_results": {"notes": ["Aligned by the mean electrostatic potential, HSE06's valence-band top lies 0.28 eV below r²SCAN+rVV10's, and its conduction-band bottom 0.18 eV above r²SCAN+rVV10's, whose gap is 1.02 eV with the supercell's settings. Unless it is said below, a deep level stays put while those edges move, so its depth changes by that edge's shift.", "With r²SCAN+rVV10, VASP also relaxed the states that are stable or nearly so in a larger supercell, of 114 atoms whose images lie 13.8 Å apart, and corrected them likewise. That changed their energies by −0.03 eV at 0 and 0.00 eV at −1. The results include those changes, while the structures, the relaxation that follows a capture and any other state's energy are the first cell's. Counting from the valence-band top, the first cell alone gave (0/−1) at 0.40 eV.", "No positive state was found to be stable in the gap (though the crossing (+1/0) lies only 0.36 eV inside the valence band).", "At a charge of −1, with two unpaired electrons and 76% of the atoms' spin on four Mo, it has 6 S at 2.41 Å, where Mo had 6 S at 2.40 Å. At a charge of 0, with one unpaired electron and 90% of the atoms' spin on six Mo, it has 6 S at 2.41 Å, where Mo had 6 S at 2.40 Å.", "At a charge of 0 the defect can capture an electron from the conduction-band bottom, which frees 1.05 eV. The atoms then move, by 0.6 amu^½ Å in mass-weighted distance, and give 0.04 eV to phonons, so the emission peaks at 1.01 eV. They relax too little within the cell for the phonons' energy to be told from noise, but by a classical estimate the band is 0.10 eV wide at half its height at 300 K. As it came, that energy is 34 meV, for a Huang–Rhys factor of 1.0, which is only for information. The two states' parabolas cross 7.2 eV up, which is the classical barrier to capture without light. Any error in HSE06's gap passes into these energies. With so little relaxation the barrier can't be told from noise either. In our tests in GaN, this method's emission peaks were 0.15 to 0.9 eV too low.", "The spin isn't settled, since in the first supercell, with three unpaired electrons the charge of 0 lies only about 0.01 eV higher than with one; and with no unpaired electrons the charge of −1 lies only about 0.02 eV higher than with two.", "These numbers aren't settled, and are only for information. In mid-gap the formation energy came out at 3.01 eV.", "At a charge of +1, where it isn't stable, the last carriers may be the band's own, which only so small a cell holds near the defect. No charge more negative than −1 was calculated, though it may reach one, so a level may be missing, and the formation energy too high. This Al has three valence electrons fewer than the Mo that it replaces, so the defect could take electrons as far as a charge of −3, and may well have further acceptor levels. Each charge's spin was chosen at a k-point that splits degenerate levels, and in PBEsol unless another came close there, so a higher one may be the true one. Only the nearest neighbours are listed, so longer bonds may be left out.", "The functionals r²SCAN+rVV10 and HSE06 agree that this defect can turn negative (an acceptor level), and that it is stable at a charge of 0 and −1. A level counts here however deep it is, and needn't dope the crystal. Further charges may be stable in each. The one level that can be compared is (0/−1): r²SCAN+rVV10 and HSE06 put it 29% and 27% of the way up their gaps, and differ by 2% of the gap. These results aren't independent: the hybrid starts from r²SCAN+rVV10's structures and spins and tries no other charge, and r²SCAN+rVV10 takes HSE06's band edges. The defect wasn't calculated in DD-RSH-CAM.", "Across a series of dopants on Mo's site in this crystal, r²SCAN+rVV10, HSE06 and DD-RSH-CAM agree on the trend of the levels that all three give as values. Among 20 dopants, 224 pairs of those levels have the same charges and lie at least 5% of the gap apart in some functional, and all three put 224 of these pairs in the same order. That leaves out any level that one of them doesn't settle, on which they may agree less. On whether a dopant can turn positive, negative, both or neither anywhere in the gap, they agree for 19 of the 20 whose stable charges all three give.", "The remaining notes are on the crystal's structure and ground state.", "At its size, the gap in r²SCAN+rVV10 is typically 20 to 40% too narrow, by our tests, and can be under half the real one."]}, "run_times": {"this_property": ["Our DFT code, r²SCAN single point, 2 runs (6 atoms): 4 s (98 k-points) and 9 s (432 k-points) on 4 vCPUs (Intel Xeon).", "Our DFT code, r²SCAN single point with band energies, 4 runs (6 atoms): from 7 s (98 k-points, bands at 8 k-points) to 11 s (98 k-points, bands at 79 k-points) on 4 vCPUs (Intel Xeon), summing to 34 s.", "Our DFT code, HSE06 single point with band energies (6 atoms, 243 k-points, bands at 4 k-points): 47 s on 16 vCPUs (Intel Xeon).", "Our DFT code, r²SCAN DFPT Γ-point phonons, permittivity and Born charges with their ground state (6 atoms, 243 k-points, further k-points of its own for the field's response): 12 s on 16 vCPUs (Intel Xeon).", "pydefect, finite-size charge corrections, 16 runs: 2 s each on 4 vCPUs (AMD EPYC), summing to 32 s.", "Its runs, timed or not, include those on the perfect crystal, and any on an element, but not those behind its hull of competing phases."]}}